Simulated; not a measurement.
{"formula": "CaMg6Cu6", "space_group": "Immm", "property": "relaxed structure and formation energy", "method": {"name": "r²SCAN", "program": "dft", "known_error": "On alloys and other crystals with few anions or none in our tests, it missed measured formation enthalpies by 0.05 eV per atom and volumes by 1.5% on average. Its competing phases and elements may have used any of our builds. Put on one zero, their energies agreed within 0.13 meV per atom in nine of ten, but about one magnetic run in fifty ended in another state."}, "notes": ["A learned potential took the relaxation's first steps, and DFT finished it. No distortion of lower symmetry was looked for, except any that an order of spins or orbitals brings, so the crystal may be unstable against one.", "The hull is built from a list of measured and predicted phases of these elements, in the same method. Most of those were relaxed by a learned potential and then loosely by DFT, which in a few left the potential's cell as it was.", "In our tests the cohesive energies of 22 transition metals missed by 0.4 eV per atom on average, and a compound carries its elements' errors in proportion.", "The states at the Fermi level are averaged over about 0.1 eV.", "A label such as Mg1 counts that element's sites, in the structure's order.", "The formation energy is relative to fcc Ca, hcp Mg and fcc Cu.", "Our list of phases has no other structure of this formula, so none was compared."], "structure": {"cell": {"a": 5.172, "b": 9.129, "c": 9.198}, "sites": [["Ca", "2a", 0, 0, 0], ["Mg", "4g", 0, 0.3375, 0], ["Mg", "4i", 0, 0, 0.3477], ["Mg", "4j", 0.5, 0, 0.1903], ["Cu", "4h", 0, 0.268, 0.5], ["Cu", "8k", 0.25, 0.25, 0.25]], "relaxed_in": "r²SCAN", "before_relaxation": {"source": "a calculated one from the Alexandria database", "space_group": "Immm", "cell": {"a": 5.272, "b": 9.187, "c": 9.209}, "sites": [["Ca", "2a", 0, 0, 0], ["Mg", "4g", 0, 0.3369, 0], ["Mg", "4i", 0, 0, 0.3465], ["Mg", "4j", 0.5, 0, 0.1901], ["Cu", "4h", 0, 0.2673, 0.5], ["Cu", "8k", 0.25, 0.25, 0.25]]}}, "values": {"formation_energy_eV_per_atom": -0.08, "energy_above_hull_meV_per_atom": 42, "cohesive_energy_eV_per_atom": 2.83, "band_gap_eV": 0.0, "states_at_fermi_level_per_eV_per_atom": 0.4, "unenhanced_sommerfeld_coefficient_mJ_per_K2_per_mol_of_atoms": 0.95, "density_g_per_cm3": 4.34, "volume_Å3_per_atom": 16.7, "magnetic_order": "none", "dimensions_of_bonding": 3, "is_polar": false, "nearest_neighbours_Å": {"Cu–Cu": 2.59, "Mg–Cu": 2.68, "Ca–Mg": 3.08}, "neighbours": {"Ca": "8 Mg (2 at 3.08, 4 at 3.12 and 2 at 3.20 Å) and 12 Cu (4 at 3.34 and 8 at 3.49 Å)", "Mg1": "6 Cu at 2.76 Å, 7 Mg (1 at 2.97, 2 at 3.21 and 4 at 3.29 Å) and 1 Ca at 3.08 Å", "Mg2": "6 Cu (4 at 2.77 and 2 at 2.82 Å), 7 Mg (1 at 2.80, 2 at 2.96 and 4 at 3.29 Å) and 1 Ca at 3.20 Å", "Mg3": "6 Cu (4 at 2.68 and 2 at 2.75 Å), 4 Mg (2 at 2.96 and 2 at 3.21 Å) and 2 Ca at 3.12 Å", "Cu1": "4 Cu at 2.64 Å, 6 Mg (2 at 2.75, 2 at 2.76 and 2 at 2.82 Å) and 2 Ca at 3.34 Å [distorted icosahedron]", "Cu2": "4 Cu (2 at 2.59 and 2 at 2.64 Å), 6 Mg (2 at 2.68, 2 at 2.76 and 2 at 2.77 Å) and 2 Ca at 3.49 Å [icosahedron]"}, "lowest_mixture_of_other_formulas": [{"formula": "MgCu2", "space_group": "Fd-3m", "share_of_atoms": 0.615, "formation_energy_eV_per_atom": -0.126, "structure_is_from": "the Materials Project"}, {"formula": "CaMg2", "space_group": "P6_3/mmc", "share_of_atoms": 0.231, "formation_energy_eV_per_atom": -0.131, "structure_is_from": "the Materials Project"}, {"formula": "Mg2Cu", "space_group": "Fddd", "share_of_atoms": 0.154, "formation_energy_eV_per_atom": -0.095, "structure_is_from": "the Materials Project"}], "energy_above_that_mixture_meV_per_atom": 42}, "notes_on_the_results": {"notes": ["The relaxed crystal is itself among the listed phases, one from Alexandria.", "No lower state came from starting with parallel spins."]}, "run_times": {"relaxation_and_ground_state": ["The learned potential PET-MAD, first guess at the structure, which DFT may not use (13 atoms): 11 s on 4 vCPUs (AMD EPYC).", "r²SCAN single point, 4 runs (13 atoms): from 12 s (160 k-points, light settings) to 22 s (160 k-points, spin-polarised, light settings) on 4 vCPUs (AMD EPYC), summing to 70 s.", "r²SCAN single point (13 atoms, 500 k-points): 13 s on 16 vCPUs (AMD EPYC).", "r²SCAN relaxation, 2 runs (13 atoms): 9 s (160 k-points, 5 steps) and 16 s (500 k-points, 4 steps) on 16 vCPUs.", "r²SCAN single point with band energies (13 atoms, 256 k-points, bands at 228 k-points): 17 s on 16 vCPUs (AMD EPYC).", "Together these used 20 vCPU-minutes."]}}